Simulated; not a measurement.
{"formula": "Yb2OsB6", "space_group": "Pbam", "property": "electric field gradients and quadrupole couplings", "method": {"name": "r²SCAN", "program": "dft", "known_error": "These runs use the DFT code's usual PAW data, as the ground state did."}, "notes": ["The gradients are for atoms at rest. Vzz is the tensor's principal value of largest size. A coupling is the size of eQVzz/h, for the isotope's tabulated quadrupole moment Q (Stone, IAEA, INDC(NDS)-0833, 2021). A site's number counts its element's sites in the structure's order.", "Spin–orbit coupling is left out, which can move the gradients at and beside Yb and Os. In our tests it moved some heavy elements' by next to nothing, and Bi's in Bi₂Se₃ by over half.", "We haven't compared a gradient at Os with measurement, so the known error doesn't cover it.", "The gradients are those of the magnetic state, whose order, uneven filling of the orbitals or slight distortion can give a site a gradient or an asymmetry that the structure's symmetry forbids. Where it makes a site's atoms differ, the largest is given. An NQR line leaves out the hyperfine field of that order, which would split it.", "The remaining notes are on the crystal's structure and ground state.", "r²SCAN binds trivalent Yb too weakly, by about 0.6 eV for each Yb atom beyond its usual error, and divalent YbCl₂ by 0.4, in our tests against measurement. It also puts Yb's filled 4f levels too high, which narrows the gap of a compound of divalent Yb or closes it.", "r²SCAN can give a metal moments that are too large, or that the real one lacks, and can choose the wrong order."], "caution": "Some of these results are doubtful; see the notes after them.", "structure": {"cell": {"a": 9.072, "b": 11.44, "c": 3.594}, "sites": [["Yb", "4g", 0.0574, 0.1298, 0], ["Yb", "4g", 0.1778, 0.4144, 0], ["Os", "4g", 0.1381, 0.6795, 0], ["B", "4h", 0.0185, 0.288, 0.5], ["B", "4h", 0.0534, 0.5669, 0.5], ["B", "4h", 0.0993, 0.9721, 0.5], ["B", "4h", 0.1302, 0.815, 0.5], ["B", "4h", 0.2085, 0.2348, 0.5], ["B", "4h", 0.2505, 0.0809, 0.5]], "relaxed_in": "r²SCAN", "starting_structure": "a calculated one from the Materials Project"}, "values": {"sites": {"Yb1": {"Vzz_1e21_V_per_m2": null}, "Yb2": {"Vzz_1e21_V_per_m2": null}, "Os": {"Vzz_1e21_V_per_m2": 6.8, "asymmetry": 0.87, "Vzz_axis": "at 77° to its shortest bond (to B)", "isotope": "189Os", "quadrupole_coupling_size_MHz": 142, "highest_NQR_line_MHz": 79.2}, "B1": {"Vzz_1e21_V_per_m2": 0.45, "asymmetry": 0.63, "isotope": "11B", "quadrupole_coupling_size_MHz": 0.443, "highest_NQR_line_MHz": 0.236}, "B2": {"Vzz_1e21_V_per_m2": 0.77, "asymmetry": 0.66, "isotope": "11B", "quadrupole_coupling_size_MHz": 0.757, "highest_NQR_line_MHz": 0.405}, "B3": {"Vzz_1e21_V_per_m2": -0.44, "asymmetry": 0.32, "isotope": "11B", "quadrupole_coupling_size_MHz": 0.432, "highest_NQR_line_MHz": 0.22}, "B4": {"Vzz_1e21_V_per_m2": 0.88, "asymmetry": 0.69, "isotope": "11B", "quadrupole_coupling_size_MHz": 0.866, "highest_NQR_line_MHz": 0.466}, "B5": {"Vzz_1e21_V_per_m2": 0.79, "asymmetry": 0.72, "isotope": "11B", "quadrupole_coupling_size_MHz": 0.779, "highest_NQR_line_MHz": 0.422}, "B6": {"Vzz_1e21_V_per_m2": 0.51, "asymmetry": 0.61, "isotope": "11B", "quadrupole_coupling_size_MHz": 0.505, "highest_NQR_line_MHz": 0.268}}}, "ground_state": {"method": "r²SCAN", "program": "dft", "energy_above_hull_meV_per_atom": 0, "magnetic_order": "antiferromagnetic", "kind_of_order_is_decided_in_this_method": false}, "notes_on_the_results": {"notes": ["In 10²¹ V/m², Vzz comes out as +9.5 (asymmetry 0.04) at Yb1 and −7.2 (asymmetry 0.19) at Yb2. That isn't given as a value, since the f shell may be partly filled, and this calculation can't be relied on for which of its orbitals are filled.", "By Löwdin's projections in the DFT code, Os's d orbitals hold 6.70 electrons, and dxy + dx²−y² − (dxz + dyz)/2 − dz² is −0.09, with z along the axis of Vzz. These counts move charge from anions to cations, so they compare only between sites with like neighbours, and to about 0.03 electron. A positive imbalance makes Vzz more positive, but uneven p orbitals, which aren't counted, often outweigh it.", "At B1, B2, B3, B4, B5 and B6, a coarser mesh of k-points may change the gradient by up to a quarter, or by 0.04 × 10²¹ V/m² where it is small.", "Where the asymmetry is near 1, Vzz's sign and axis say little.", "The remaining notes are on the crystal's structure and ground state.", "The magnetic order is undecided, since the lowest states are too close to rank with confidence.", "Spin–orbit coupling takes the ground state's density of states at the Fermi level from 0.78 to 0.95 per eV per atom. So large a change may come from a sharp peak, and is then unreliable."]}, "run_times": {"this_property": ["r²SCAN single point with electric field gradients (36 atoms, 280 k-points, spin-polarised): 7.0 min on 16 vCPUs (Intel Xeon).", "r²SCAN single point with electric field gradients on a coarser k-mesh as a check (36 atoms, 144 k-points, spin-polarised): 4.4 min on 16 vCPUs (Intel Xeon).", "r²SCAN single point, with its SCF unconverged (36 atoms, 240 k-points, spin-polarised): 12 min on 16 vCPUs (AMD EPYC).", "r²SCAN single point (36 atoms, 240 k-points, spin-polarised): 22 min on 32 vCPUs (AMD EPYC).", "Together these used 18 vCPU-hours."]}}